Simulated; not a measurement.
{"material": "amorphous Si₀.₈In₀.₂O₁.₉ on Si", "family": "amorphous insulators on silicon, germanium and other cubic channels", "design": {"channel": "Si", "host": "Si", "guest": "In", "share": 0.2, "nitrogen": 0}, "what": "one cell of amorphous Si₀.₈In₀.₂O₁.₉", "formula": "In8O76Si32", "method": "Quenched from the melt with the learned potential PET-MAD, which also gave the vibrations, and relaxed with its cell in r²SCAN (our DFT code). The gap with vibrations is from one snapshot, so its difference from the gap at rest is noisy. A gap is at Γ. It passes over one filled level for every 20 anions, and up to as many empty ones that are spread over fewer than ten atoms. The optical permittivity is from r²SCAN in VASP.", "check_against_measurements": {"summary": "This method failed its check, against internal photoemission from one group on 12 channels and photoemission from seven groups on silicon. Between channels, a change in the insulator's conduction edge over the channel's valence edge was 0.68 eV off (root mean square), where 0.5 was allowed and predicting no change gives 0.70. A change of insulator was 0.69 eV off for electrons, against 0.64, and 0.87 for holes, against 0.92. Without silica, both were about twice as far off as predicting no change. Against internal photoemission, the conduction edges of insulators other than silica lay 0.5 eV too low on silicon, on average, and 0.5 eV too high on germanium. Barriers for holes were 0.7 eV too high on average, and Al₂O₃'s and HfO₂'s on silicon 0.9 to 2.3 eV too high. Nine of the alloy channels weren't compared, SiGe among them. The channel's gap, which the barrier for electrons subtracts, is unchecked, as are the density, the permittivity and the bonds.", "properties": {}}, "caveats": ["By our own rule, a cell is partly crystallised if its cations' strongest Bragg peak is over half a perfect crystal's. Glassy ones have 0.15 to 0.4 of it, and some lie between.", "The hybrid's gaps of these glasses can miss those of real films by about 2 eV either way. Silica's is 9.9 eV against a measured 8.9 (Afanas'ev and Stesmans, 2000)."], "quench_ps": 13.8, "partly_crystallised": false, "density_g_cm3": 2.729, "optical_permittivity_zz": 2.302, "gap_ev": {"r2scan": 3.391, "hse06": 4.561, "dielectric_dependent_pbe0": 7.274, "dielectric_dependent_pbe0_with_vibrations": 7.115}, "cations": {"In": {"anions_around": 4.125, "median_bond_angstrom": 2.032}, "Si": {"anions_around": 4.0, "median_bond_angstrom": 1.618}}, "largest_force_left_ev_angstrom": 0.038, "structure_from_learned_potential": {"lattice_angstrom": [[12.264, 0.0, 0.0], [0.0, 12.264, 0.0], [0.0, 0.0, 12.264]], "sites_fractional": [["O", 0.444, 0.3181, 0.1292], ["O", 0.0021, 0.1674, 0.8037], ["O", 0.0596, 0.8593, 0.5391], ["O", 0.1506, 0.5493, 0.0195], ["O", 0.2507, 0.4162, 0.4678], ["O", 0.7565, 0.114, 0.5003], ["O", 0.3166, 0.6872, 0.0021], ["Si", 0.5911, 0.4646, 0.4734], ["O", 0.5274, 0.5229, 0.1573], ["O", 0.8124, 0.659, 0.1431], ["O", 0.654, 0.6739, 0.9115], ["O", 0.5656, 0.5309, 0.3606], ["O", 0.4968, 0.6934, 0.7566], ["O", 0.2733, 0.8935, 0.9652], ["Si", 0.3555, 0.809, 0.0279], ["O", 0.4756, 0.8345, 0.9843], ["Si", 0.5353, 0.9253, 0.9051], ["Si", 0.155, 0.8463, 0.6404], ["O", 0.0343, 0.0757, 0.4953], ["O", 0.1586, 0.0534, 0.8997], ["O", 0.0873, 0.1515, 0.1008], ["Si", 0.2146, 0.2699, 0.6521], ["Si", 0.2632, 0.7213, 0.4617], ["Si", 0.9529, 0.8949, 0.0894], ["Si", 0.7496, 0.9866, 0.4978], ["O", 0.8, 0.432, 0.9376], ["Si", 0.3952, 0.8044, 0.2738], ["O", 0.3642, 0.6395, 0.4763], ["O", 0.6908, 0.7882, 0.2688], ["In", 0.1791, 0.9959, 0.0592], ["Si", 0.8878, 0.1925, 0.7417], ["Si", 0.2733, 0.5668, 0.9741], ["O", 0.9332, 0.0201, 0.0381], ["O", 0.8274, 0.8867, 0.816], ["O", 0.8782, 0.1632, 0.1901], ["O", 0.0907, 0.5225, 0.231], ["In", 0.8012, 0.6767, 0.9823], ["O", 0.6989, 0.3942, 0.4792], ["O", 0.94, 0.8032, 0.9929], ["O", 0.477, 0.2303, 0.9376], ["Si", 0.8149, 0.9724, 0.7199], ["O", 0.9401, 0.9745, 0.6645], ["In", 0.9672, 0.8018, 0.8243], ["O", 0.9169, 0.2104, 0.6163], ["O", 0.9709, 0.4473, 0.0636], ["In", 0.2927, 0.9835, 0.8102], ["O", 0.3584, 0.488, 0.6418], ["O", 0.9207, 0.2467, 0.0017], ["O", 0.8843, 0.6524, 0.8288], ["Si", 0.4273, 0.2084, 0.0593], ["Si", 0.0058, 0.2057, 0.5185], ["Si", 0.8695, 0.3692, 0.0322], ["In", 0.462, 0.6313, 0.6113], ["O", 0.8859, 0.7107, 0.3408], ["O", 0.2915, 0.1793, 0.065], ["O", 0.951, 0.2677, 0.4194], ["O", 0.5966, 0.5532, 0.5695], ["Si", 0.6174, 0.7301, 0.798], ["O", 0.2948, 0.804, 0.3616], ["O", 0.15, 0.2655, 0.9274], ["Si", 0.9751, 0.9674, 0.5373], ["Si", 0.3581, 0.3938, 0.5359], ["O", 0.3481, 0.4777, 0.0331], ["O", 0.6976, 0.2325, 0.2933], ["O", 0.2792, 0.5466, 0.8424], ["O", 0.8007, 0.0967, 0.764], ["Si", 0.8159, 0.7512, 0.2373], ["In", 0.2086, 0.512, 0.3438], ["O", 0.2129, 0.1708, 0.7421], ["O", 0.4472, 0.0046, 0.8476], ["O", 0.8691, 0.8641, 0.1848], ["O", 0.7746, 0.5, 0.7324], ["O", 0.6604, 0.9379, 0.416], ["Si", 0.5203, 0.3439, 0.8788], ["O", 0.1463, 0.6574, 0.4341], ["In", 0.9754, 0.7032, 0.4742], ["O", 0.7116, 0.7048, 0.7063], ["Si", 0.9486, 0.1439, 0.0821], ["O", 0.491, 0.8878, 0.3063], ["O", 0.1174, 0.2572, 0.5672], ["Si", 0.6089, 0.059, 0.0978], ["O", 0.4816, 0.101, 0.1111], ["O", 0.9017, 0.6491, 0.6135], ["O", 0.8714, 0.9306, 0.4654], ["O", 0.839, 0.3042, 0.7833], ["O", 0.545, 0.4293, 0.9748], ["Si", 0.4734, 0.5603, 0.2729], ["O", 0.0764, 0.8997, 0.1368], ["O", 0.6332, 0.3465, 0.8103], ["Si", 0.125, 0.1674, 0.8415], ["O", 0.2052, 0.9607, 0.6755], ["Si", 0.0915, 0.4728, 0.1114], ["O", 0.3402, 0.8409, 0.1564], ["O", 0.4139, 0.3788, 0.8092], ["O", 0.4779, 0.3905, 0.488], ["O", 0.1603, 0.3561, 0.1213], ["O", 0.6437, 0.9865, 0.2008], ["Si", 0.6231, 0.898, 0.297], ["Si", 0.7583, 0.2281, 0.1819], ["Si", 0.313, 0.4482, 0.7622], ["Si", 0.1747, 0.2466, 0.0549], ["O", 0.6164, 0.9936, 0.984], ["In", 0.7813, 0.2624, 0.4328], ["O", 0.1051, 0.7809, 0.7418], ["O", 0.3336, 0.2767, 0.5968], ["O", 0.7882, 0.3485, 0.1328], ["O", 0.205, 0.378, 0.7307], ["O", 0.3567, 0.5026, 0.2747], ["O", 0.7299, 0.943, 0.6231], ["Si", 0.8171, 0.6247, 0.7123], ["Si", 0.4662, 0.4405, 0.0794], ["O", 0.2501, 0.7786, 0.5799], ["O", 0.6878, 0.1641, 0.0883], ["Si", 0.7563, 0.3992, 0.8142], ["O", 0.4548, 0.6904, 0.2598], ["O", 0.606, 0.8622, 0.8154]]}, "structure_after_r2scan": {"lattice_angstrom": [[11.746, -0.005, -0.181], [-0.005, 12.606, 0.202], [-0.181, 0.202, 12.472]], "sites_fractional": [["O", 0.4499, 0.3097, 0.1262], ["O", 0.0007, 0.1783, 0.7954], ["O", 0.053, 0.8653, 0.5372], ["O", 0.1467, 0.5413, 0.0228], ["O", 0.2455, 0.4279, 0.4818], ["O", 0.724, 0.1172, 0.4948], ["O", 0.3102, 0.6809, 0.9936], ["Si", 0.6017, 0.4748, 0.4737], ["O", 0.5321, 0.5083, 0.1633], ["O", 0.8122, 0.6673, 0.1499], ["O", 0.6565, 0.6786, 0.9194], ["O", 0.5728, 0.5395, 0.361], ["O", 0.4926, 0.6918, 0.7613], ["O", 0.2584, 0.8841, 0.9544], ["Si", 0.344, 0.8003, 0.02], ["O", 0.4712, 0.8286, 0.9867], ["Si", 0.5345, 0.921, 0.9144], ["Si", 0.1595, 0.8534, 0.6331], ["O", 0.0367, 0.0774, 0.4917], ["O", 0.1582, 0.0582, 0.8971], ["O", 0.0905, 0.1473, 0.098], ["Si", 0.2175, 0.2736, 0.6533], ["Si", 0.2658, 0.7199, 0.4619], ["Si", 0.9581, 0.8996, 0.0913], ["Si", 0.7305, 0.9929, 0.4986], ["O", 0.8023, 0.4153, 0.9273], ["Si", 0.3878, 0.7913, 0.2608], ["O", 0.3727, 0.6436, 0.4841], ["O", 0.695, 0.7907, 0.2799], ["In", 0.1941, 0.9994, 0.0551], ["Si", 0.8816, 0.1973, 0.729], ["Si", 0.2701, 0.5613, 0.9725], ["O", 0.925, 0.0207, 0.0426], ["O", 0.8321, 0.8966, 0.8136], ["O", 0.8857, 0.1633, 0.1933], ["O", 0.09, 0.5074, 0.2296], ["In", 0.8103, 0.6895, 0.9912], ["O", 0.7085, 0.3981, 0.4747], ["O", 0.9466, 0.8128, 0.9951], ["O", 0.4869, 0.2283, 0.9402], ["Si", 0.8131, 0.9802, 0.7166], ["O", 0.9396, 0.983, 0.6589], ["In", 0.9753, 0.8096, 0.8275], ["O", 0.9096, 0.2041, 0.6041], ["O", 0.9684, 0.4339, 0.0649], ["In", 0.2874, 0.9826, 0.8071], ["O", 0.3649, 0.4911, 0.6525], ["O", 0.9167, 0.2385, 0.9999], ["O", 0.8915, 0.662, 0.8381], ["Si", 0.4355, 0.2034, 0.0583], ["Si", 0.0058, 0.2028, 0.5125], ["Si", 0.8665, 0.3571, 0.0282], ["In", 0.4782, 0.6293, 0.6172], ["O", 0.898, 0.714, 0.3438], ["O", 0.2955, 0.1734, 0.0621], ["O", 0.9473, 0.2639, 0.4127], ["O", 0.6174, 0.5607, 0.5658], ["Si", 0.6151, 0.7342, 0.8065], ["O", 0.2899, 0.7879, 0.3509], ["O", 0.1509, 0.2652, 0.9267], ["Si", 0.9704, 0.9739, 0.5339], ["Si", 0.3611, 0.405, 0.547], ["O", 0.3531, 0.4763, 0.0322], ["O", 0.6924, 0.2293, 0.2867], ["O", 0.2667, 0.5414, 0.8433], ["O", 0.7955, 0.1011, 0.7562], ["Si", 0.8213, 0.7547, 0.2418], ["In", 0.2038, 0.5154, 0.3509], ["O", 0.2202, 0.1775, 0.7456], ["O", 0.4442, 0.0063, 0.8633], ["O", 0.8755, 0.8633, 0.1855], ["O", 0.7771, 0.5107, 0.7398], ["O", 0.6406, 0.9334, 0.4215], ["Si", 0.5204, 0.3435, 0.8829], ["O", 0.1443, 0.6544, 0.4413], ["In", 0.9752, 0.7047, 0.4855], ["O", 0.7102, 0.7116, 0.716], ["Si", 0.9473, 0.1395, 0.0836], ["O", 0.4837, 0.8766, 0.2907], ["O", 0.1204, 0.2532, 0.5649], ["Si", 0.6152, 0.0488, 0.1018], ["O", 0.4844, 0.0933, 0.1092], ["O", 0.905, 0.6583, 0.6257], ["O", 0.8579, 0.9466, 0.4639], ["O", 0.8314, 0.3098, 0.7559], ["O", 0.5542, 0.4216, 0.9786], ["Si", 0.4752, 0.5561, 0.2695], ["O", 0.0876, 0.9092, 0.1371], ["O", 0.6253, 0.3551, 0.8026], ["Si", 0.1275, 0.1732, 0.8404], ["O", 0.2136, 0.9655, 0.6631], ["Si", 0.0935, 0.4609, 0.1133], ["O", 0.3258, 0.8297, 0.1455], ["O", 0.4013, 0.3763, 0.8236], ["O", 0.4827, 0.4079, 0.4964], ["O", 0.1671, 0.348, 0.1187], ["O", 0.6505, 0.9846, 0.2105], ["Si", 0.62, 0.8945, 0.3008], ["Si", 0.7588, 0.2222, 0.1809], ["Si", 0.3052, 0.4496, 0.7652], ["Si", 0.176, 0.2432, 0.0532], ["O", 0.6232, 0.9784, 0.9965], ["In", 0.7707, 0.2596, 0.4299], ["O", 0.1134, 0.7929, 0.7386], ["O", 0.3424, 0.2874, 0.6048], ["O", 0.7799, 0.3385, 0.1241], ["O", 0.1966, 0.3799, 0.7235], ["O", 0.3549, 0.4993, 0.282], ["O", 0.7199, 0.9501, 0.624], ["Si", 0.8202, 0.6328, 0.7236], ["Si", 0.4736, 0.4315, 0.0805], ["O", 0.2515, 0.7868, 0.5695], ["O", 0.6939, 0.1527, 0.0884], ["Si", 0.7562, 0.4006, 0.8048], ["O", 0.4507, 0.6816, 0.2429], ["O", 0.6004, 0.8621, 0.8221]]}, "run_times": ["r²SCAN and HSE06 on the channel's crystal in our DFT code (8 atoms): 26 s on 16 vCPUs (Intel Xeon).", "melt, quench and vibrations of the glass with PET-MAD, 6 runs (116 atoms): 4,463 to 4,695 s each on 4 vCPUs (AMD EPYC).", "r²SCAN relaxation of the glass in our DFT code, 6 runs (116 atoms): 132 to 743 s each on 16 vCPUs (AMD EPYC, Intel Xeon).", "levels of the glass in our DFT code, once with HSE06 and twice with dielectric-dependent PBE0, 6 runs (116 atoms): 223 to 407 s each on 16 vCPUs (AMD EPYC).", "melt and quench of the insulator on the channel with PET-MAD, 10 runs (220 atoms): 550 to 1,349 s each on 16 vCPUs (AMD EPYC, Intel Xeon).", "r²SCAN relaxation of the stack in our DFT code, 10 runs (220 atoms): 84 to 249 s each on 16 vCPUs (AMD EPYC, Intel Xeon)."]}